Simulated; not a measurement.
{"film": "amorphous In–Zn oxide (In:Zn = 1:1)", "defect": "one added H", "method": "Plane-wave PAW DFT in VASP 6.6.1, with the potentials In_d, Ga_d_GW, Zn, O and H, at 450 eV, in a periodic amorphous cell of about 72 metal atoms, made self-consistent at the one k-point (¼, ¼, ¼). Each run begins with a rough one in PBEsol, which in a charged cell gives a BRMIX warning, as it starts from neutral atoms. Every run is a single point at a structure that r²SCAN relaxed in our DFT code, in a cell that a learned potential had quenched. A defect's structure is a minimum from a search about one site. It needn't be the lowest there, nor its charge the stable one. The cell has one defect for about 100 O, and a uniform background cancels any charge. Its O are matched to the perfect film's by the least movement, which also names any vacant site, and a distance from the defect is from the nearest of that site and its H. r²SCAN and LAK are meta-GGAs, and HSE06 is a screened hybrid. A shift is a core electron's binding energy, as XPS sees it, less its element's mean in the perfect cell. An initial-state shift has no hole, and is that of the depth of r²SCAN's 1s level, for the metals too. A shift with the hole comes from the cost in total energy of taking an electron from one atom's O 1s, In 3d, Ga 2p or Zn 2p shell and out of the cell, while the valence electrons relax, without spin, and the atoms and the other core electrons are held. That cost less the 1s level's depth is set against its mean over eight O, or two atoms of that metal, drawn at random from the perfect cell, and the difference is added to the initial-state shift. A defect's cell is aligned with the perfect one on the levels of the half of the atoms that lie furthest from the defect. The atoms described are any hydroxyl's O, the nearest metal to any H on metal and, where electrons are trapped, the nearby metal or pair of metals whose spheres gain most s electrons in r²SCAN. Beside an H, those must also match the metals that hold the electrons in our DFT code. If that leaves no O or no metal, the most changed one is added, which is that within 4 Å whose 1s level the defect moves most, up or down. In, Ga and Zn count as bonded to O within 2.65, 2.35 and 2.5 Å, and to H within 2.45, 2.2 and 2.25, and H to O within 1.3.", "film's_making": "The film is modelled by 7 cubic, periodic and stoichiometric cells of 162 atoms, with no surface and no hydrogen of their own. A learned potential cooled each from a melt, at 10 K/ps from 1,900 to 700 K, at no pressure. 5 more of this film's cells were dropped for beginning to crystallise. r²SCAN relaxed the cells to zero pressure, though a cube keeps a shear stress of about 1 GPa, and aged them: it put a vacancy (neutral, and +2) or a proton at each O, or a hydride beside each metal atom, relaxed, undid that and relaxed again, and kept any form that was over 0.04 eV lower with no O–O or metal–metal bond. A wider search can still find lower ones. A sputtered or ALD film isn't made so, and its structure may differ.", "known_errors": "An initial-state shift can have the wrong sign beside a defect: in our first 450 or so defects, r²SCAN's hole added 0.4 to 1.0 eV at a hydroxyl, and took 0.3 to 1.0 eV from a metal with trapped electrons, 0.2 ± 0.1 from a hydride's metal and 0.1 ± 0.2 from an O beside a vacancy. Beside a charged defect that was alone, with no free carriers, the shifts would be roughly 0.2 eV higher for each positive charge and lower for each negative one, which can be 100% of them, and that isn't added. The few drawn atoms leave the zero of the shifts with a hole unsure by about 0.04 eV, or 8% of a shift of 0.5 eV. In five defects' cells, a cutoff of 600 eV or four k-points moved r²SCAN's shifts by at most 0.01 eV, or 2% of their mean size. Between gases, such shifts were within about 5% of those of PySCF with all electrons, though each metal had only two or three gases. No larger cell was tried, and no second code has repeated a film.", "lab_check": "Against hydroxyls' measured O 1s shifts in eight crystalline hydroxides and oxyhydroxides, r²SCAN's were 14% (0.16 eV) off on average, mostly too small, which passes our bar of 25%. LAK's and HSE06's were 12% off. In amorphous InGaZnO₄, ZnGa₂O₄ and ZnAl₂O₄, seven separations of O 1s from a metal's line, less the same in that metal's own oxide, were 92% (0.23 eV) off in r²SCAN, which misses that bar, though the sources themselves scatter by 0.1 to 0.3 eV. The shifts of metal–metal bonds in GaSe and InSe had the right sign and were 33% too small, but are too few for a test. No shift at a vacancy or a hydride was checked.", "series": "XPS shifts: added H atoms in amorphous In–Zn oxide (In:Zn = 1:1)", "cell": {"name": "cell 6, site 116", "atoms_with_no_defect": "In36 Zn36 O90", "side_Å": 12.78, "film's_density_g/cm³": 6.32}, "charge": "−1", "hydrogen_is": "a hydroxyl", "atoms_within_4_Å_of_the_defect_or_described_below,_by_their_numbers_in_this_cell,_xyz_in_Å": "H 162: 0.00 0.00 0.00; O 118: 0.59 -0.24 -0.75; In 10: -0.11 0.76 2.09; Zn 64: 0.54 -2.22 -0.36; Zn 43: -0.59 0.36 -2.23; Zn 49: 2.11 1.17 -0.63; O 114: -1.81 1.43 -1.08; Zn 69: -0.48 2.76 -0.52; O 77: -1.37 -2.71 -0.04; O 137: -0.14 2.78 1.40; O 98: 1.09 2.40 -1.75; In 14: -1.30 -2.11 2.01; Zn 57: -3.23 0.31 -0.27; O 87: 1.55 -0.48 2.92; O 152: 2.61 -2.10 -0.25; O 116: 0.70 -2.87 1.65; O 147: -3.02 -0.78 1.34; O 112: 2.81 1.57 1.15; Zn 48: 2.37 -1.80 1.74; O 105: -0.78 -1.43 -3.10; Zn 36: -3.18 -2.33 -0.19", "about_this_form": ["In r²SCAN this form's highest filled level lies over the conduction edge or within 0.3 eV of it, so in a larger cell the band may take its electrons.", "Its H is bonded as at charge +1, and metals nearby trap the two further electrons. Except in Ga-rich films with no In, such forms nearly always lie over their site's form at +1 in HSE06, even with the Fermi level at the conduction edge."], "atoms": [{"line": "O 1s of atom 118", "is": "a hydroxyl's O", "neighbours_(and_how_many_O_each_metal_has)": "Zn at 1.99 Å (4 O), Zn at 2.02 Å (5 O), Zn at 2.08 Å (4 O); H at 0.985 Å", "from_the_defect_Å": 0.99, "in_the_perfect_film": "Zn at 2.02 Å (5 O), Zn at 2.03 Å (4 O), Zn at 2.04 Å (4 O), In at 2.23 Å (5 O)", "moved_from_there_Å": 0.65, "initial-state_shift_in_r²SCAN_eV": 1.22, "of_which_the_change_from_the_perfect_film_eV": 0.94, "shift_with_the_hole_eV": {"r²SCAN": 1.58, "LAK": 1.62, "HSE06": 1.53}}, {"line": "In 3d of atom 10", "is": "a metal with a share of the trapped electrons", "neighbours": "O at 2.10, 2.13 and 2.24 Å; nearest metal In at 3.11 Å", "from_the_defect_Å": 2.22, "in_the_perfect_film": "O at 2.06, 2.13, 2.14, 2.23 and 2.26 Å; nearest metal Zn at 2.86 Å", "moved_from_there_Å": 0.68, "s_electrons_gained_in_r²SCAN": 0.2, "initial-state_shift_in_r²SCAN_eV": 0.26, "of_which_the_change_from_the_perfect_film_eV": 0.05, "shift_with_the_hole_eV": {"r²SCAN": -0.61, "LAK": -0.66, "HSE06": -0.71}}], "other_atoms_within_4_Å": {"columns": "the atom (and its neighbours), its distance from the defect in Å, its initial-state shift in r²SCAN, and the change in that from the perfect film, in eV", "rows": ["Zn 64 (5 O) 2.32 -0.03 0.05", "Zn 43 (4 O) 2.33 0.31 -0.09", "Zn 49 (4 O) 2.50 0.29 0.00", "O 114 (InZn3) 2.55 0.44 0.10", "Zn 69 (4 O) 2.85 0.06 0.07", "O 77 (InZn3) 3.04 -0.18 -0.09", "O 137 (In2Zn2) 3.12 -0.36 0.01", "O 98 (In2Zn2) 3.16 -0.07 0.01", "In 14 (5 O) 3.19 0.09 0.01", "Zn 57 (4 O) 3.26 0.58 -0.08", "O 87 (InZn3) 3.34 -0.03 -0.16", "O 152 (In2Zn2) 3.36 0.28 -0.03", "O 116 (In2Zn2) 3.38 -0.35 0.08", "O 147 (In2Zn2) 3.40 0.32 -0.12", "O 112 (Zn3, was InZn3) 3.41 -0.25 -0.33", "Zn 48 (4 O) 3.45 0.13 0.04", "O 105 (In2Zn2) 3.50 0.04 0.06", "Zn 36 (4 O) 3.95 0.07 -0.12"]}, "initial-state_shifts_in_r²SCAN_of_the_cell's_89_O_other_than_a_hydroxyl's": {"mean_change_from_the_perfect_film_of_the_10_within_4_Å_eV": -0.05, "greatest_eV": {"here": 0.52, "at_the_same_sites_in_the_perfect_film": 0.5}, "number_over_+0.8_eV": {"here": 0, "at_the_same_sites_in_the_perfect_film": 0}}, "rough_addition_to_the_shifts_beside_the_defect_if_it_were_alone,_with_no_background_or_free_carriers,_as_a_point_charge_in_the_film's_calculated_static_permittivity_eV": -0.18, "mean_seconds_for_one_hole_on_16_vCPUs,_with_the_last_two_starting_from_r²SCAN's_orbitals": {"the start in PBEsol": 244, "r²SCAN": 471, "LAK": 620, "HSE06": 2372}, "run_times": ["r²SCAN ground state, with core levels and field gradients, in VASP, 2 runs (162 to 163 atoms): 517 to 789 s each on 16 vCPUs (Intel Xeon).", "single points with a core hole in r²SCAN, then LAK, then HSE06, in VASP, 2 runs (163 atoms): 3,198 to 4,221 s each on 16 vCPUs (AMD EPYC, Intel Xeon).", "LAK ground state, with core levels and field gradients, in VASP (163 atoms): 853 s on 16 vCPUs (Intel Xeon).", "HSE06 ground state, with core levels and field gradients, in VASP (163 atoms): 3,188 s on 16 vCPUs (AMD EPYC)."]}